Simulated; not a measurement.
{"series": "A molecule breaks one of a surface atom's bonds (the proton's relay: none; the surface: β-Si₃N₄(0001) with 6.0 NH₂ and 6.0 NH per nm²; the site: 1; the bond: to *NH (a back bond); the atom's end groups: F; the atom's bonds to the solid: 3; the reacting element: Hf)", "what_changes": "the etchant", "about": "These values are gathered from the members' own records, and the series may have further members that aren't given here. A pair of members is compared in the methods that have both. The methods disagree on it if two put it in opposite orders, each by more than any stated margin, and it's otherwise too close to tell if one is within that margin. Signs are counted likewise. A percentage is null where the mean size is within the margin. Agreement between methods doesn't show that they're right.", "quantities": [{"quantity": "the barrier from the lowest earlier minimum on the surface to the saddle, in eV", "methods_and_checks": [{"for": ["HCl"], "about": "Plane-wave PAW DFT on slabs in VASP 6.6.1, with no zero-point terms. A learned potential proposed the structures, r²SCAN+rVV10 converged them, and any other method is a single point on those. Where 17 saddles from the same search were set against experiments, mostly for small molecules on silicon and metals, r²SCAN+rVV10's energy from the gas was off by 0.38 eV on average (70% of their mean size), and too low in 16. Against seven measured activation energies of eliminations from silanes, halodisilanes and germanes in the gas, r²SCAN+rVV10 with zero-point terms was off by 0.18 eV on average (8%), and missed our mark on the changes between like reactions (0.28 eV off, or about 100% of their mean size). On those molecules ωB97M-V (7%) and CCSD(T) (5%) met our marks. The highest step of one atom's removal didn't predict the measured activation energies of eight whole etches of Si and SiO₂, and missed our mark. Three of those, all by halogens or their atoms, had a stage for which no path to a stable product was found, and the other five were off by 0.8 eV on average (about 80%). These checks, and any counts of repeated searches, are from calculations in our DFT code, another code. The quickest 26 of 28 steps that were searched afresh in both codes had the same sort of outcome, though in one a search found only a part of the path. Their r²SCAN+rVV10 barriers and other energies differed by a mean 0.018 eV (under 2%), and by at most 0.05 eV but for two reaction energies (0.13 and 0.28 eV), whose searches probably found different products. The other 2 weren't compared. RPBE has no dispersion term, so can put a state that dispersion binds, as it does a large adsorbed molecule, far too high. The methods' agreement is therefore also counted without it."}, {"for": ["HF", "H₂O"], "about": "Plane-wave PAW DFT on slabs in VASP 6.6.1, with no zero-point terms. A learned potential proposed the structures, r²SCAN+rVV10 converged them, and any other method is a single point on those. Where 17 saddles from the same search were set against experiments, mostly for small molecules on silicon and metals, r²SCAN+rVV10's energy from the gas was off by 0.38 eV on average (70% of their mean size), and too low in 16. Against seven measured activation energies of eliminations from silanes, halodisilanes and germanes in the gas, r²SCAN+rVV10 with zero-point terms was off by 0.18 eV on average (8%), and missed our mark on the changes between like reactions (0.28 eV off, or about 100% of their mean size). On those molecules ωB97M-V (7%) and CCSD(T) (5%) met our marks. The highest step of one atom's removal didn't predict the measured activation energies of eight whole etches of Si and SiO₂, and missed our mark. Three of those, all by halogens or their atoms, had a stage for which no path to a stable product was found, and the other five were off by 0.8 eV on average (about 80%). These checks, and any counts of repeated searches, are from calculations in our DFT code, another code. The quickest 26 of 28 steps that were searched afresh in both codes had the same sort of outcome, though in one a search found only a part of the path. Their r²SCAN+rVV10 barriers and other energies differed by a mean 0.018 eV (under 2%), and by at most 0.05 eV but for two reaction energies (0.13 and 0.28 eV), whose searches probably found different products. The other 2 weren't compared. RPBE has no dispersion term, so can put a state that dispersion binds, as it does a large adsorbed molecule, far too high. The methods' agreement is therefore also counted without it. A value “on a cluster” is a hybrid's on the slab, corrected to the named method on a cluster that is cut from it, and so isn't independent of that hybrid's."}], "members": [{"member": "HCl", "note": "No path was found. The bond may stay as a dative one, so this is an addition across it."}, {"member": "HF", "note": "Its own record lists a doubt. The bond may stay as a dative one, so this is an addition across it.", "r²SCAN+rVV10": 0.66, "HSE06-D3(BJ)": 0.68, "rev-vdW-DF2": 0.72, "RPBE": 0.74, "ωB97M-V on a cluster": 0.64}, {"member": "H₂O", "note": "Its own record lists a doubt. The bond may stay as a dative one, so this is an addition across it.", "r²SCAN+rVV10": 0.47, "HSE06-D3(BJ)": 0.5, "rev-vdW-DF2": 0.47, "RPBE": 0.5, "ωB97M-V on a cluster": 0.59}], "agreement": {"margin": 0.03, "all methods but RPBE and ωB97M-V on a cluster": {"on_each_member's_sign": {"agree": 2, "disagree": 0}, "on_each_pair's_order": {"agree": 1, "disagree": 0}}, "all methods": {"on_each_member's_sign": {"agree": 2, "disagree": 0}, "on_each_pair's_order": {"agree": 1, "disagree": 0}}, "HSE06-D3(BJ) against r²SCAN+rVV10": {"on_each_member's_sign": {"agree": 2, "disagree": 0}, "on_each_pair's_order": {"agree": 1, "disagree": 0}, "mean_difference": 0.025, "mean_absolute_difference_as_percent_of_the_mean_size": 4.4, "mean_absolute_difference_in_changes_between_members_as_percent_of_their_mean_size": 5.3}, "rev-vdW-DF2 against r²SCAN+rVV10": {"on_each_member's_sign": {"agree": 2, "disagree": 0}, "on_each_pair's_order": {"agree": 1, "disagree": 0}, "mean_difference": 0.03, "mean_absolute_difference_as_percent_of_the_mean_size": 5.3, "mean_absolute_difference_in_changes_between_members_as_percent_of_their_mean_size": 31.6}, "RPBE against r²SCAN+rVV10": {"on_each_member's_sign": {"agree": 2, "disagree": 0}, "on_each_pair's_order": {"agree": 1, "disagree": 0}, "mean_difference": 0.055, "mean_absolute_difference_as_percent_of_the_mean_size": 9.7, "mean_absolute_difference_in_changes_between_members_as_percent_of_their_mean_size": 26.3}, "ωB97M-V on a cluster against r²SCAN+rVV10": {"on_each_member's_sign": {"agree": 2, "disagree": 0}, "on_each_pair's_order": {"agree": 1, "disagree": 0}, "mean_difference": 0.05, "mean_absolute_difference_as_percent_of_the_mean_size": 12.4, "mean_absolute_difference_in_changes_between_members_as_percent_of_their_mean_size": 73.7}}}, {"quantity": "the largest rise on the whole way from the reactants to the products, any desorption included, in eV", "methods_and_checks": [{"for": ["HCl"], "about": "Plane-wave PAW DFT on slabs in VASP 6.6.1, with no zero-point terms. A learned potential proposed the structures, r²SCAN+rVV10 converged them, and any other method is a single point on those. Where 17 saddles from the same search were set against experiments, mostly for small molecules on silicon and metals, r²SCAN+rVV10's energy from the gas was off by 0.38 eV on average (70% of their mean size), and too low in 16. Against seven measured activation energies of eliminations from silanes, halodisilanes and germanes in the gas, r²SCAN+rVV10 with zero-point terms was off by 0.18 eV on average (8%), and missed our mark on the changes between like reactions (0.28 eV off, or about 100% of their mean size). On those molecules ωB97M-V (7%) and CCSD(T) (5%) met our marks. The highest step of one atom's removal didn't predict the measured activation energies of eight whole etches of Si and SiO₂, and missed our mark. Three of those, all by halogens or their atoms, had a stage for which no path to a stable product was found, and the other five were off by 0.8 eV on average (about 80%). These checks, and any counts of repeated searches, are from calculations in our DFT code, another code. The quickest 26 of 28 steps that were searched afresh in both codes had the same sort of outcome, though in one a search found only a part of the path. Their r²SCAN+rVV10 barriers and other energies differed by a mean 0.018 eV (under 2%), and by at most 0.05 eV but for two reaction energies (0.13 and 0.28 eV), whose searches probably found different products. The other 2 weren't compared. RPBE has no dispersion term, so can put a state that dispersion binds, as it does a large adsorbed molecule, far too high. The methods' agreement is therefore also counted without it."}, {"for": ["HF", "H₂O"], "about": "Plane-wave PAW DFT on slabs in VASP 6.6.1, with no zero-point terms. A learned potential proposed the structures, r²SCAN+rVV10 converged them, and any other method is a single point on those. Where 17 saddles from the same search were set against experiments, mostly for small molecules on silicon and metals, r²SCAN+rVV10's energy from the gas was off by 0.38 eV on average (70% of their mean size), and too low in 16. Against seven measured activation energies of eliminations from silanes, halodisilanes and germanes in the gas, r²SCAN+rVV10 with zero-point terms was off by 0.18 eV on average (8%), and missed our mark on the changes between like reactions (0.28 eV off, or about 100% of their mean size). On those molecules ωB97M-V (7%) and CCSD(T) (5%) met our marks. The highest step of one atom's removal didn't predict the measured activation energies of eight whole etches of Si and SiO₂, and missed our mark. Three of those, all by halogens or their atoms, had a stage for which no path to a stable product was found, and the other five were off by 0.8 eV on average (about 80%). These checks, and any counts of repeated searches, are from calculations in our DFT code, another code. The quickest 26 of 28 steps that were searched afresh in both codes had the same sort of outcome, though in one a search found only a part of the path. Their r²SCAN+rVV10 barriers and other energies differed by a mean 0.018 eV (under 2%), and by at most 0.05 eV but for two reaction energies (0.13 and 0.28 eV), whose searches probably found different products. The other 2 weren't compared. RPBE has no dispersion term, so can put a state that dispersion binds, as it does a large adsorbed molecule, far too high. The methods' agreement is therefore also counted without it. A value “on a cluster” is a hybrid's on the slab, corrected to the named method on a cluster that is cut from it, and so isn't independent of that hybrid's."}], "members": [{"member": "HCl", "note": "No path was found. The bond may stay as a dative one, so this is an addition across it."}, {"member": "HF", "note": "Its own record lists a doubt. The bond may stay as a dative one, so this is an addition across it.", "r²SCAN+rVV10": 0.66, "HSE06-D3(BJ)": 0.68, "rev-vdW-DF2": 0.72, "RPBE": 0.74, "ωB97M-V on a cluster": 0.64}, {"member": "H₂O", "note": "Its own record lists a doubt. The bond may stay as a dative one, so this is an addition across it.", "r²SCAN+rVV10": 0.47, "HSE06-D3(BJ)": 0.5, "rev-vdW-DF2": 0.47, "RPBE": 0.5, "ωB97M-V on a cluster": 0.59}], "agreement": {"margin": 0.03, "all methods but RPBE and ωB97M-V on a cluster": {"on_each_member's_sign": {"agree": 2, "disagree": 0}, "on_each_pair's_order": {"agree": 1, "disagree": 0}}, "all methods": {"on_each_member's_sign": {"agree": 2, "disagree": 0}, "on_each_pair's_order": {"agree": 1, "disagree": 0}}, "HSE06-D3(BJ) against r²SCAN+rVV10": {"on_each_member's_sign": {"agree": 2, "disagree": 0}, "on_each_pair's_order": {"agree": 1, "disagree": 0}, "mean_difference": 0.025, "mean_absolute_difference_as_percent_of_the_mean_size": 4.4, "mean_absolute_difference_in_changes_between_members_as_percent_of_their_mean_size": 5.3}, "rev-vdW-DF2 against r²SCAN+rVV10": {"on_each_member's_sign": {"agree": 2, "disagree": 0}, "on_each_pair's_order": {"agree": 1, "disagree": 0}, "mean_difference": 0.03, "mean_absolute_difference_as_percent_of_the_mean_size": 5.3, "mean_absolute_difference_in_changes_between_members_as_percent_of_their_mean_size": 31.6}, "RPBE against r²SCAN+rVV10": {"on_each_member's_sign": {"agree": 2, "disagree": 0}, "on_each_pair's_order": {"agree": 1, "disagree": 0}, "mean_difference": 0.055, "mean_absolute_difference_as_percent_of_the_mean_size": 9.7, "mean_absolute_difference_in_changes_between_members_as_percent_of_their_mean_size": 26.3}, "ωB97M-V on a cluster against r²SCAN+rVV10": {"on_each_member's_sign": {"agree": 2, "disagree": 0}, "on_each_pair's_order": {"agree": 1, "disagree": 0}, "mean_difference": 0.05, "mean_absolute_difference_as_percent_of_the_mean_size": 12.4, "mean_absolute_difference_in_changes_between_members_as_percent_of_their_mean_size": 73.7}}}, {"quantity": "the saddle's energy from the gas, in eV", "methods_and_checks": [{"for": ["HCl"], "about": "Plane-wave PAW DFT on slabs in VASP 6.6.1, with no zero-point terms. A learned potential proposed the structures, r²SCAN+rVV10 converged them, and any other method is a single point on those. Where 17 saddles from the same search were set against experiments, mostly for small molecules on silicon and metals, r²SCAN+rVV10's energy from the gas was off by 0.38 eV on average (70% of their mean size), and too low in 16. Against seven measured activation energies of eliminations from silanes, halodisilanes and germanes in the gas, r²SCAN+rVV10 with zero-point terms was off by 0.18 eV on average (8%), and missed our mark on the changes between like reactions (0.28 eV off, or about 100% of their mean size). On those molecules ωB97M-V (7%) and CCSD(T) (5%) met our marks. The highest step of one atom's removal didn't predict the measured activation energies of eight whole etches of Si and SiO₂, and missed our mark. Three of those, all by halogens or their atoms, had a stage for which no path to a stable product was found, and the other five were off by 0.8 eV on average (about 80%). These checks, and any counts of repeated searches, are from calculations in our DFT code, another code. The quickest 26 of 28 steps that were searched afresh in both codes had the same sort of outcome, though in one a search found only a part of the path. Their r²SCAN+rVV10 barriers and other energies differed by a mean 0.018 eV (under 2%), and by at most 0.05 eV but for two reaction energies (0.13 and 0.28 eV), whose searches probably found different products. The other 2 weren't compared. RPBE has no dispersion term, so can put a state that dispersion binds, as it does a large adsorbed molecule, far too high. The methods' agreement is therefore also counted without it."}, {"for": ["HF", "H₂O"], "about": "Plane-wave PAW DFT on slabs in VASP 6.6.1, with no zero-point terms. A learned potential proposed the structures, r²SCAN+rVV10 converged them, and any other method is a single point on those. Where 17 saddles from the same search were set against experiments, mostly for small molecules on silicon and metals, r²SCAN+rVV10's energy from the gas was off by 0.38 eV on average (70% of their mean size), and too low in 16. Against seven measured activation energies of eliminations from silanes, halodisilanes and germanes in the gas, r²SCAN+rVV10 with zero-point terms was off by 0.18 eV on average (8%), and missed our mark on the changes between like reactions (0.28 eV off, or about 100% of their mean size). On those molecules ωB97M-V (7%) and CCSD(T) (5%) met our marks. The highest step of one atom's removal didn't predict the measured activation energies of eight whole etches of Si and SiO₂, and missed our mark. Three of those, all by halogens or their atoms, had a stage for which no path to a stable product was found, and the other five were off by 0.8 eV on average (about 80%). These checks, and any counts of repeated searches, are from calculations in our DFT code, another code. The quickest 26 of 28 steps that were searched afresh in both codes had the same sort of outcome, though in one a search found only a part of the path. Their r²SCAN+rVV10 barriers and other energies differed by a mean 0.018 eV (under 2%), and by at most 0.05 eV but for two reaction energies (0.13 and 0.28 eV), whose searches probably found different products. The other 2 weren't compared. RPBE has no dispersion term, so can put a state that dispersion binds, as it does a large adsorbed molecule, far too high. The methods' agreement is therefore also counted without it. A value “on a cluster” is a hybrid's on the slab, corrected to the named method on a cluster that is cut from it, and so isn't independent of that hybrid's."}], "members": [{"member": "HCl", "note": "No path was found. The bond may stay as a dative one, so this is an addition across it."}, {"member": "HF", "note": "Its own record lists a doubt. The bond may stay as a dative one, so this is an addition across it.", "r²SCAN+rVV10": -0.16, "HSE06-D3(BJ)": -0.02, "rev-vdW-DF2": -0.02, "RPBE": 0.32, "ωB97M-V on a cluster": -0.06}, {"member": "H₂O", "note": "Its own record lists a doubt. The bond may stay as a dative one, so this is an addition across it.", "r²SCAN+rVV10": -0.35, "HSE06-D3(BJ)": -0.17, "rev-vdW-DF2": -0.19, "RPBE": 0.49, "ωB97M-V on a cluster": -0.15}], "agreement": {"margin": 0.03, "all methods but RPBE and ωB97M-V on a cluster": {"on_each_member's_sign": {"agree": 1, "disagree": 0, "too_close_to_tell": 1}, "on_each_pair's_order": {"agree": 1, "disagree": 0}}, "all methods": {"on_each_member's_sign": {"agree": 0, "disagree": 2}, "on_each_pair's_order": {"agree": 0, "disagree": 1}}, "HSE06-D3(BJ) against r²SCAN+rVV10": {"on_each_member's_sign": {"agree": 1, "disagree": 0, "too_close_to_tell": 1}, "on_each_pair's_order": {"agree": 1, "disagree": 0}, "mean_difference": 0.16, "mean_absolute_difference_as_percent_of_the_mean_size": 62.7, "mean_absolute_difference_in_changes_between_members_as_percent_of_their_mean_size": 21.1}, "rev-vdW-DF2 against r²SCAN+rVV10": {"on_each_member's_sign": {"agree": 1, "disagree": 0, "too_close_to_tell": 1}, "on_each_pair's_order": {"agree": 1, "disagree": 0}, "mean_difference": 0.15, "mean_absolute_difference_as_percent_of_the_mean_size": 58.8, "mean_absolute_difference_in_changes_between_members_as_percent_of_their_mean_size": 10.5}, "RPBE against r²SCAN+rVV10": {"on_each_member's_sign": {"agree": 0, "disagree": 2}, "on_each_pair's_order": {"agree": 0, "disagree": 1}, "mean_difference": 0.66, "mean_absolute_difference_as_percent_of_the_mean_size": 258.8, "mean_absolute_difference_in_changes_between_members_as_percent_of_their_mean_size": 189.5}, "ωB97M-V on a cluster against r²SCAN+rVV10": {"on_each_member's_sign": {"agree": 2, "disagree": 0}, "on_each_pair's_order": {"agree": 1, "disagree": 0}, "mean_difference": 0.15, "mean_absolute_difference_as_percent_of_the_mean_size": 58.8, "mean_absolute_difference_in_changes_between_members_as_percent_of_their_mean_size": 52.6}}}, {"quantity": "the reaction energy, in eV", "methods_and_checks": [{"for": ["HCl"], "about": "Plane-wave PAW DFT on slabs in VASP 6.6.1, with no zero-point terms. A learned potential proposed the structures, r²SCAN+rVV10 converged them, and any other method is a single point on those. Where 17 saddles from the same search were set against experiments, mostly for small molecules on silicon and metals, r²SCAN+rVV10's energy from the gas was off by 0.38 eV on average (70% of their mean size), and too low in 16. Against seven measured activation energies of eliminations from silanes, halodisilanes and germanes in the gas, r²SCAN+rVV10 with zero-point terms was off by 0.18 eV on average (8%), and missed our mark on the changes between like reactions (0.28 eV off, or about 100% of their mean size). On those molecules ωB97M-V (7%) and CCSD(T) (5%) met our marks. The highest step of one atom's removal didn't predict the measured activation energies of eight whole etches of Si and SiO₂, and missed our mark. Three of those, all by halogens or their atoms, had a stage for which no path to a stable product was found, and the other five were off by 0.8 eV on average (about 80%). These checks, and any counts of repeated searches, are from calculations in our DFT code, another code. The quickest 26 of 28 steps that were searched afresh in both codes had the same sort of outcome, though in one a search found only a part of the path. Their r²SCAN+rVV10 barriers and other energies differed by a mean 0.018 eV (under 2%), and by at most 0.05 eV but for two reaction energies (0.13 and 0.28 eV), whose searches probably found different products. The other 2 weren't compared. RPBE has no dispersion term, so can put a state that dispersion binds, as it does a large adsorbed molecule, far too high. The methods' agreement is therefore also counted without it."}, {"for": ["HF", "H₂O"], "about": "Plane-wave PAW DFT on slabs in VASP 6.6.1, with no zero-point terms. A learned potential proposed the structures, r²SCAN+rVV10 converged them, and any other method is a single point on those. Where 17 saddles from the same search were set against experiments, mostly for small molecules on silicon and metals, r²SCAN+rVV10's energy from the gas was off by 0.38 eV on average (70% of their mean size), and too low in 16. Against seven measured activation energies of eliminations from silanes, halodisilanes and germanes in the gas, r²SCAN+rVV10 with zero-point terms was off by 0.18 eV on average (8%), and missed our mark on the changes between like reactions (0.28 eV off, or about 100% of their mean size). On those molecules ωB97M-V (7%) and CCSD(T) (5%) met our marks. The highest step of one atom's removal didn't predict the measured activation energies of eight whole etches of Si and SiO₂, and missed our mark. Three of those, all by halogens or their atoms, had a stage for which no path to a stable product was found, and the other five were off by 0.8 eV on average (about 80%). These checks, and any counts of repeated searches, are from calculations in our DFT code, another code. The quickest 26 of 28 steps that were searched afresh in both codes had the same sort of outcome, though in one a search found only a part of the path. Their r²SCAN+rVV10 barriers and other energies differed by a mean 0.018 eV (under 2%), and by at most 0.05 eV but for two reaction energies (0.13 and 0.28 eV), whose searches probably found different products. The other 2 weren't compared. RPBE has no dispersion term, so can put a state that dispersion binds, as it does a large adsorbed molecule, far too high. The methods' agreement is therefore also counted without it. A value “on a cluster” is a hybrid's on the slab, corrected to the named method on a cluster that is cut from it, and so isn't independent of that hybrid's."}], "members": [{"member": "HCl", "note": "Its own record lists a doubt. The bond may stay as a dative one, so this is an addition across it.", "r²SCAN+rVV10": -1.53, "HSE06-D3(BJ)": -1.46, "rev-vdW-DF2": -1.31, "RPBE": -0.69}, {"member": "HF", "note": "Its own record lists a doubt. The bond may stay as a dative one, so this is an addition across it.", "r²SCAN+rVV10": -1.74, "HSE06-D3(BJ)": -1.52, "rev-vdW-DF2": -1.53, "RPBE": -1.02, "ωB97M-V on a cluster": -1.65}, {"member": "H₂O", "note": "Its own record lists a doubt. The bond may stay as a dative one, so this is an addition across it.", "r²SCAN+rVV10": -1.11, "HSE06-D3(BJ)": -0.94, "rev-vdW-DF2": -0.93, "RPBE": -0.33, "ωB97M-V on a cluster": -1.05}], "agreement": {"margin": 0.03, "all methods but RPBE and ωB97M-V on a cluster": {"on_each_member's_sign": {"agree": 3, "disagree": 0}, "on_each_pair's_order": {"agree": 3, "disagree": 0}}, "all methods": {"on_each_member's_sign": {"agree": 3, "disagree": 0}, "on_each_pair's_order": {"agree": 3, "disagree": 0}}, "HSE06-D3(BJ) against r²SCAN+rVV10": {"on_each_member's_sign": {"agree": 3, "disagree": 0}, "on_each_pair's_order": {"agree": 3, "disagree": 0}, "mean_difference": 0.153, "mean_absolute_difference_as_percent_of_the_mean_size": 10.5, "mean_absolute_difference_in_changes_between_members_as_percent_of_their_mean_size": 23.8}, "rev-vdW-DF2 against r²SCAN+rVV10": {"on_each_member's_sign": {"agree": 3, "disagree": 0}, "on_each_pair's_order": {"agree": 3, "disagree": 0}, "mean_difference": 0.203, "mean_absolute_difference_as_percent_of_the_mean_size": 13.9, "mean_absolute_difference_in_changes_between_members_as_percent_of_their_mean_size": 6.3}, "RPBE against r²SCAN+rVV10": {"on_each_member's_sign": {"agree": 3, "disagree": 0}, "on_each_pair's_order": {"agree": 3, "disagree": 0}, "mean_difference": 0.78, "mean_absolute_difference_as_percent_of_the_mean_size": 53.4, "mean_absolute_difference_in_changes_between_members_as_percent_of_their_mean_size": 19.0}, "ωB97M-V on a cluster against r²SCAN+rVV10": {"on_each_member's_sign": {"agree": 2, "disagree": 0}, "on_each_pair's_order": {"agree": 1, "disagree": 0}, "mean_difference": 0.075, "mean_absolute_difference_as_percent_of_the_mean_size": 5.3, "mean_absolute_difference_in_changes_between_members_as_percent_of_their_mean_size": 4.8}}}, {"quantity": "the adsorption energy, in eV", "methods_and_checks": ["Plane-wave PAW DFT on slabs in VASP 6.6.1, with no zero-point terms. A learned potential proposed the structures, r²SCAN+rVV10 converged them, and any other method is a single point on those. Where 17 saddles from the same search were set against experiments, mostly for small molecules on silicon and metals, r²SCAN+rVV10's energy from the gas was off by 0.38 eV on average (70% of their mean size), and too low in 16. Against seven measured activation energies of eliminations from silanes, halodisilanes and germanes in the gas, r²SCAN+rVV10 with zero-point terms was off by 0.18 eV on average (8%), and missed our mark on the changes between like reactions (0.28 eV off, or about 100% of their mean size). On those molecules ωB97M-V (7%) and CCSD(T) (5%) met our marks. The highest step of one atom's removal didn't predict the measured activation energies of eight whole etches of Si and SiO₂, and missed our mark. Three of those, all by halogens or their atoms, had a stage for which no path to a stable product was found, and the other five were off by 0.8 eV on average (about 80%). These checks, and any counts of repeated searches, are from calculations in our DFT code, another code. The quickest 26 of 28 steps that were searched afresh in both codes had the same sort of outcome, though in one a search found only a part of the path. Their r²SCAN+rVV10 barriers and other energies differed by a mean 0.018 eV (under 2%), and by at most 0.05 eV but for two reaction energies (0.13 and 0.28 eV), whose searches probably found different products. The other 2 weren't compared. RPBE has no dispersion term, so can put a state that dispersion binds, as it does a large adsorbed molecule, far too high. The methods' agreement is therefore also counted without it. A value “on a cluster” is a hybrid's on the slab, corrected to the named method on a cluster that is cut from it, and so isn't independent of that hybrid's."], "members": [{"member": "HF", "note": "Its own record lists a doubt. The bond may stay as a dative one, so this is an addition across it.", "r²SCAN+rVV10": -0.82, "HSE06-D3(BJ)": -0.7, "rev-vdW-DF2": -0.75, "RPBE": -0.42, "ωB97M-V on a cluster": -0.67}, {"member": "H₂O", "note": "Its own record lists a doubt. The bond may stay as a dative one, so this is an addition across it.", "r²SCAN+rVV10": -0.82, "HSE06-D3(BJ)": -0.67, "rev-vdW-DF2": -0.66, "RPBE": -0.01, "ωB97M-V on a cluster": -0.74}], "agreement": {"margin": 0.03, "all methods but RPBE and ωB97M-V on a cluster": {"on_each_member's_sign": {"agree": 2, "disagree": 0}, "on_each_pair's_order": {"agree": 0, "disagree": 0, "too_close_to_tell": 1}}, "all methods": {"on_each_member's_sign": {"agree": 1, "disagree": 0, "too_close_to_tell": 1}, "on_each_pair's_order": {"agree": 0, "disagree": 1}}, "HSE06-D3(BJ) against r²SCAN+rVV10": {"on_each_member's_sign": {"agree": 2, "disagree": 0}, "on_each_pair's_order": {"agree": 0, "disagree": 0, "too_close_to_tell": 1}, "mean_difference": 0.135, "mean_absolute_difference_as_percent_of_the_mean_size": 16.5, "mean_absolute_difference_in_changes_between_members_as_percent_of_their_mean_size": null}, "rev-vdW-DF2 against r²SCAN+rVV10": {"on_each_member's_sign": {"agree": 2, "disagree": 0}, "on_each_pair's_order": {"agree": 0, "disagree": 0, "too_close_to_tell": 1}, "mean_difference": 0.115, "mean_absolute_difference_as_percent_of_the_mean_size": 14.0, "mean_absolute_difference_in_changes_between_members_as_percent_of_their_mean_size": null}, "RPBE against r²SCAN+rVV10": {"on_each_member's_sign": {"agree": 1, "disagree": 0, "too_close_to_tell": 1}, "on_each_pair's_order": {"agree": 0, "disagree": 0, "too_close_to_tell": 1}, "mean_difference": 0.605, "mean_absolute_difference_as_percent_of_the_mean_size": 73.8, "mean_absolute_difference_in_changes_between_members_as_percent_of_their_mean_size": null}, "ωB97M-V on a cluster against r²SCAN+rVV10": {"on_each_member's_sign": {"agree": 2, "disagree": 0}, "on_each_pair's_order": {"agree": 0, "disagree": 0, "too_close_to_tell": 1}, "mean_difference": 0.115, "mean_absolute_difference_as_percent_of_the_mean_size": 14.0, "mean_absolute_difference_in_changes_between_members_as_percent_of_their_mean_size": null}}}]}